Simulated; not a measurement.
{"formula": "Ba2Sb", "space_group": "I4/mmm", "property": "Bader charges", "method": {"name": "r²SCAN+rVV10, with Bader's analysis of the density", "program": "our DFT code", "known_error": "In our tests on over 100 crystals, our DFT code's and VASP's mean charges of an element differed by 0.01 e in the median, and by about 0.3 e at most, in perchlorates, where our DFT code's match a calculation with all the electrons."}, "notes": ["Sites are numbered by element in the order of the structure's list, and are given only where an element's atoms differ by 0.05 e or more.", "A Bader charge is not an oxidation state: in a salt it's usually smaller, and in an alloy it also counts how the atoms share the space.", "Our own script averages the atoms' charges, and gives any maximum of the density on a bond between two like atoms of a non-metal or metalloid to those atoms.", "Electrons between the atoms, as in an electride, count as an atom's unless the density has a maximum there.", "The values leave out spin–orbit coupling."], "structure": {"cell": {"a": 5.195, "c": 18.937}, "sites": [["Ba", "4c", 0, 0.5, 0], ["Ba", "4e", 0, 0, 0.1803], ["Sb", "4e", 0, 0, 0.3661]], "relaxed_in": "r²SCAN+rVV10", "starting_structure": "a calculated one from the Materials Project"}, "values": {"mean_charges_e": {"Ba": 0.97, "Sb": -1.93}, "charges_of_unlike_sites_e": {"Ba1": 0.7, "Ba2": 1.23}, "mean_basin_volumes_Å3": {"Ba": 34.7, "Sb": 58.4}}, "ground_state": {"method": "r²SCAN+rVV10", "program": "our DFT code", "energy_above_hull_meV_per_atom": 22, "magnetic_order": "none"}, "run_times": {"this_property": ["Our DFT code, r²SCAN+rVV10 single point with Bader charges (6 atoms, 392 k-points): 22 s on 4 vCPUs (AMD EPYC)."]}}